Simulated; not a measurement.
{"formula": "Ba4Fe2WMoO12", "space_group": "C2", "property": "lattice thermal conductivity", "of": {"temperature_K": 600}, "method": {"name": "the phonons' Boltzmann equation with three-phonon, four-phonon and isotope scattering but none by spins, and wave-like tunnelling between branches, on forces from r²SCAN+U", "program": "The DFT code, phono3py 4.13 and FourPhonon 1.3, with our own scripts for the force constants", "known_error": "Our test against measurement left out runs that failed such a check."}, "notes": ["W and Mo are ordered here on sites with like surroundings, over which a real sample may mix them at random. The conductivity is the ordered model's. Scattering by disorder is left out, so the disordered alloy's may be several times lower, above all where it mixes unlike masses.", "The forces are those of the antiferromagnetic state that was calculated, at 0 K. Heat that the spins carry is left out, and so is their scattering of phonons. That scattering would lower the lattice's part, above all where the spins are disordered. In our test at 300 K, MnF₂, MnO and MnTe, and NiO and Fe₂O₃ with a U, came out at 0.7 to 1.4 times their measured conductivities, but Cr₂O₃ at 3.4 times.", "An element's sites are numbered in the order in which the structure lists them.", "Wavevectors q are in the reciprocal axes of the conventional cell.", "The values leave out spin–orbit coupling.", "The remaining notes are on the crystal's structure and ground state.", "In our tests on oxides, the gap in r²SCAN with a U missed measured ones by 0.5 eV on average, and was about as often too wide as too narrow.", "r²SCAN+U can choose the wrong magnetic order, or give one to a crystal that really has none.", "With a U, an order of the d orbitals can distort a crystal far more than it really does."], "caution": "Some of these results are doubtful; see the notes after them.", "structure": {"cell": {"a": 10.036, "b": 5.736, "c": 10.038, "beta": 110.34}, "sites": [["Ba", "4c", 0.1253, 0, 0.3761], ["Ba", "4c", 0.1248, 0.4944, 0.874], ["Fe", "4c", 0.2499, 0.4974, 0.2505], ["W", "2a", 0, 0.9923, 0], ["Mo", "2b", 0, 0.5016, 0.5], ["O", "4c", 0.1164, 0.5069, 0.3829], ["O", "4c", 0.1167, 0.988, 0.8831], ["O", "4c", 0.1185, 0.2245, 0.1185], ["O", "4c", 0.1187, 0.2706, 0.6182], ["O", "4c", 0.1201, 0.747, 0.6195], ["O", "4c", 0.1199, 0.7485, 0.1195]], "relaxed_in": "r²SCAN+U (U = 2.5 eV on Fe, 3 eV on W and 2.7 eV on Mo)", "starting_structure": "a calculated one from the Alexandria database"}, "values": {"conductivity_W_per_m_K": null}, "ground_state": {"method": "r²SCAN+U", "program": "dft", "energy_above_hull_meV_per_atom": 0, "magnetic_order": "antiferromagnetic"}, "notes_on_the_results": {"notes": ["Those differ slightly, which adds to the error of any difference between the runs, and can by itself fail a check.", "The conductivity isn't settled, since the fitted force constants miss the cubic forces by 28.0%, where the limit is 25%. That is a failure of the fit, which in a magnet or a metal can come of the electrons changing their state as the atoms move.", "The solution itself came to 2.31 W/(m K), as a mean over directions. That and the figures below may be far off, and count as no values. The force constants were fitted to the forces in 70 randomly displaced supercells, with Born charges found by perturbation theory with PBEsol+U, on the crystal as relaxed in that, with a U of 3.5 eV on Fe, 4.38 eV on Mo and 6.2 eV on W.", "By direction, the solution came to 2.24 W/(m K) along a, 2.38 along b and 2.22 along c, and its principal values are 2.17, 2.37 and 2.38. The lowest lies 31° from c.", "The heat capacity is 2.89 MJ/(m³ K). In displacements as large as classical thermal motion's, the cubic forces are 24% of the harmonic ones. The strongest bonds set that figure, which says little of a loosely held atom. Over all the modes, most of which carry little heat, the phonons' widths are on average 4.4% of their frequencies. Four-phonon collisions make 9% of the scattering of those that carry the heat.", "Half of the heat is carried by phonons below 61 cm⁻¹, and nine tenths below 203, in a spectrum that reaches 802 and whose widest gap runs from 736 to 789. Half is carried by free paths of over 11 nm, in modes that hold 0.79% of the heat capacity. Half is carried by phonons that are faster than 2.6 km/s, and half by those that live longer than 4.2 ps. These medians follow whichever modes still carry the heat, so more scattering can raise them.", "By frequency, in steps of 50 cm⁻¹ from zero, the shares of the heat are 36, 39, 8, 7, 2, 1, 1 and 3%, with 3% above 400. By branch, counted from the lowest at each wavevector, the first 6 carry 18, 22, 24, 3, 5 and 2%, and the other 54 together 27%.", "These are the 8 modes with the largest shares of the heat on this mesh of 350 wavevectors, each with its number of equivalent wavevectors, its frequency, speed and lifetime, and their joint share: branch 3 at q = (0, 0, 1/5), ×2, 40 cm⁻¹, 5.5 km/s, 17 ps, 4.2%; branch 3 at q = (1/5, 0, 0), ×2, 40 cm⁻¹, 5.5 km/s, 14 ps, 3.6%; branch 3 at q = (0, 1/7, 0), ×2, 47 cm⁻¹, 5.4 km/s, 11 ps, 3.3%; branch 3 at q = (1/5, 1/7, −1/5), ×4, 63 cm⁻¹, 4.9 km/s, 7.1 ps, 2.7%; branch 3 at q = (1/5, 1/7, 0), ×4, 59 cm⁻¹, 5.0 km/s, 6.1 ps, 2.5%; branch 3 at q = (0, 1/7, 1/5), ×4, 59 cm⁻¹, 4.9 km/s, 5.8 ps, 2.3%; branch 1 at q = (1/5, 0, −1/5), ×2, 25 cm⁻¹, 3.2 km/s, 21 ps, 1.9%; branch 2 at q = (0, 1/7, 0), ×2, 26 cm⁻¹, 3.1 km/s, 17 ps, 1.8%. The modes nearest Γ also stand for the longer waves that the mesh misses, so their shares, and those of the lowest frequencies, depend on the mesh.", "It would be 8% higher without four-phonon scattering, the same with one isotope of each element, and the same by relaxation times. Tunnelling between modes gives 24% of it, or 0.56 W/(m K), which is left out of the shares of the heat above. Our own correction for the longest sound waves, which phono3py's mesh samples poorly, gives 11% of the conductivity. In grains of 100 nm, whose walls scatter every phonon, it is 1.99 W/(m K), or 86% as much. That includes 0.56 W/(m K) of tunnelling, which was calculated again with the walls' scattering added to the modes' widths. Of the heat in those grains, tunnelling aside, half is carried below 69 cm⁻¹ and nine tenths below 249, and the lowest three branches carry 57%. With tunnelling, the conductivity within such a grain is 1.96 W/(m K) along a, 2.08 along b and 1.89 along c. Tunnelling isn't calculated again for the mean values without four-phonon scattering and with one isotope of each element, but is held at 0.56 W/(m K).", "By the fitted force constants, the lowest optical mode at Γ is 73 cm⁻¹, moving the atoms mostly along a, with 65% of its kinetic energy on Ba (40% on Ba1 and 25% on Ba2), 15% on W and 11% on O; and the lowest mode of the waves that double the cell, at q = (0, 0, 1/2), is 45 cm⁻¹, moving the atoms mostly along a, with 52% of its kinetic energy on Ba (48% on Ba2), 28% on W and 13% on O. A mode can be low because its atoms are heavy, so these shares needn't show which atom is held most loosely.", "At 600 K its phonons are strongly damped. Heat then also shifts their frequencies, which is left out, and can change the value by a third or more.", "A separate calculation of its harmonic spectrum, by frozen waves, found no imaginary mode at its own wavevectors.", "The remaining notes are on the crystal's structure and ground state.", "The crystal's relaxation began in space group R-3m with 20 atoms in the primitive cell, and didn't keep that symmetry."]}, "run_times": {"this_property": ["Drawing of randomly displaced supercells: 6 s on 4 vCPUs (Intel Xeon).", "r²SCAN+U single point, 71 runs (spin-polarised): from 3.4 min (160 atoms, 3 k-points) to 32 min (200 atoms, 4 k-points) on 16 vCPUs, summing to 13 h.", "r²SCAN+U single point, with its SCF unconverged, 3 runs (spin-polarised): from 56 min (120 atoms, 6 k-points) to 65 min (120 atoms, 2×2×2 k-mesh) on 16 vCPUs (Intel Xeon), summing to 3.0 h.", "r²SCAN+U single point, 3 runs (spin-polarised): from 86 min (120 atoms, 6 k-points) to 1.8 h (160 atoms, 4 k-points) on 32 vCPUs (Intel Xeon), summing to 4.8 h.", "PBEsol+U single point, 2 runs (40 atoms, 16 k-points, spin-polarised): 70 s to 1.8 min each on 4 vCPUs (Intel Xeon).", "PBEsol+U search for the lowest filling of the orbitals (40 atoms, 9 k-points, spin-polarised, light settings): 6.8 min on 4 vCPUs (Intel Xeon).", "PBEsol+U relaxation, 2 runs (40 atoms, spin-polarised): 75 s (16 k-points, 9 steps) and 3.6 min (80 k-points, 2 steps) on 16 vCPUs (Intel Xeon).", "PBEsol+U single point with band energies, 3 runs (40 atoms, 80 k-points, spin-polarised): from 59 s (bands at 10 k-points) to 5.4 min (bands at 72 k-points) on 16 vCPUs (Intel Xeon), summing to 8.1 min.", "PBEsol+U DFPT permittivity and Born charges with their ground state (40 atoms, 48 k-points, 64-point k-mesh for the field's response in a reduced basis, spin-polarised): 16 min on 32 vCPUs (Intel Xeon).", "phono3py and FourPhonon, phonon Boltzmann transport with three-phonon scattering and randomly sampled four-phonon processes, after a fit of force constants to given forces (20 atoms, 350 three-phonon q-points): 24 min on 16 vCPUs (AMD EPYC).", "Together these used 421 vCPU-hours."]}}